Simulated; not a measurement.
{"formula": "CaP", "space_group": "P-6m2", "property": "band gap", "method": {"name": "HSE06, without phonons or spin–orbit coupling, but for the values that name the coupling", "program": "dft", "known_error": "In our tests on 27 semiconductors to which it gave under 1 eV, HSE06 missed the measured gap by 0.2 eV on average."}, "values": {"band_gap_eV": 0.95, "gap_type": "indirect", "valence_top_at": "Γ", "conduction_bottom_at": "A", "least_direct_gap_eV": 1.76, "least_direct_gap_at": "Γ", "band_gap_with_spin_orbit_eV": 0.93}, "structure": {"cell": {"a": 4.469, "c": 5.609}, "sites": [["Ca", "1a", 0, 0, 0], ["Ca", "1d", "1/3", "2/3", 0.5], ["P", "2i", "2/3", "1/3", 0.2093]], "relaxed_in": "r²SCAN", "starting_structure": "a calculated one from the Alexandria database"}, "ground_state": {"method": "r²SCAN", "program": "dft", "energy_above_hull_meV_per_atom": 42, "band_gap_eV": 0.57, "magnetic_order": "none"}, "notes_on_the_results": {"notes": ["The gap with spin–orbit coupling is HSE06's, less the 0.02 eV that the coupling takes from the gap in r²SCAN on this structure.", "The remaining notes are on the crystal's structure and ground state.", "The crystal lies 42 meV per atom above another structure of this formula, one from the Materials Project in space group P-62m."]}, "run_times": {"this_property": ["HSE06 single point with band energies (4 atoms, 180 k-points, bands at 2 k-points): 11 s on 16 vCPUs (AMD EPYC).", "r²SCAN+SOC single point with band energies (4 atoms, 180 k-points, with a search for the band edges over many further k-points): 7 s on 16 vCPUs (AMD EPYC).", "Together these used 4.8 vCPU-minutes.", "Of these, the runs added for a study of the band edges with spin–orbit coupling (methods run: r²SCAN+SOC) used 1.9 vCPU-minutes.", "A calculation may also rest on runs that weren't added for it."]}}